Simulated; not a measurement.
{"formula": "TaRuSi", "space_group": "Pnma", "property": "orbital make-up of the electronic states", "method": {"name": "r²SCAN, with Löwdin's projections of the states", "program": "our DFT code", "known_error": "In our tests on 61 crystals, our DFT code and VASP agreed within 0.05 eV on a centre and 1 point on a share nine times in ten, but another choice of orbitals often changes a share by 10 to 60% of itself, and typically moves a centre by 0.1 eV, or by 0.3 for an early metal's d and 0.7 for a metal's p."}, "notes": ["Our DFT code projects the states on free atoms' orbitals, made orthogonal by Löwdin's method, and our own script averages over energy, so counts and shares are approximate.", "A shell's centre is the mean energy of the middle 80% of its filled states, over all its element's atoms, and its marks are the means around their 10% and 90% points. Its count includes its share of the bonds, so a formally empty shell has one too.", "Energies are from the Fermi level, and states are counted down to −12 eV, or −17 for Ta 5d and Si 3p. A shell may have gaps between its marks, so its centre is a mean and needn't be a level. Weight in a distant band can pull a mark far out, and the centre too.", "Densities of states are of both spins, and are converged to about 5%, except beside narrow peaks and in dips. Those at the Fermi level are averaged over about 0.1 eV, so beside a steep edge they take in its tail.", "The rest of the states lies in shells that aren't named, such as most elements' outer s, or in no orbital, as between the atoms. Most metals' empty p shells aren't projected on, so their neighbours' counts and shares take in part of that weight.", "These states are calculated without spin–orbit coupling, which would split Ta 5d."], "caution": "The crystal's structure or ground state is in some doubt; see the notes after the results.", "values": {"filled_shells": {"Ta 5d": {"electrons_per_atom": 4.0, "centre_eV": -2.82, "lower_mark_eV": -6.6, "upper_mark_eV": -0.6}, "Ru 4d": {"electrons_per_atom": 7.4, "centre_eV": -3.02, "lower_mark_eV": -5.7, "upper_mark_eV": -0.9}, "Si 3p": {"electrons_per_atom": 2.9, "centre_eV": -4.19, "lower_mark_eV": -6.4, "upper_mark_eV": -1.4}}, "states_at_the_fermi_level_per_eV_per_atom": 0.63, "mean_states_per_eV_per_atom_in_ranges_from_the_fermi_level": {"−1.5 to 0 eV": 0.74, "−0.3 to 0 eV": 0.55, "0 to 0.3 eV": 0.67, "0 to 1.5 eV": 0.5}, "shares_at_the_fermi_level_percent": {"Ta 5d": 46, "Ru 4d": 41, "Si 3p": 7, "the rest": 6}, "states_at_the_fermi_level_per_eV_per_atom_of_its_element": {"Ta 5d": 0.87, "Ru 4d": 0.77, "Si 3p": 0.13}}, "structure": {"cell": {"a": 6.296, "b": 3.842, "c": 7.241}, "sites": [["Ta", "4c", 0.0201, 0.25, 0.1825], ["Ru", "4c", 0.1526, 0.25, 0.5629], ["Si", "4c", 0.2743, 0.25, 0.8781]], "relaxed_in": "r²SCAN", "starting_structure": "a calculated one from the Open Quantum Materials Database"}, "ground_state": {"method": "r²SCAN", "program": "our DFT code", "energy_above_hull_meV_per_atom": 0, "magnetic_order": "none"}, "notes_on_the_results": {"notes": ["Within 1.5 eV of the Fermi level the density of states, per eV and atom and averaged over about 0.1 eV, is highest (1.03) at −1.35 eV. Within 1.5 eV of the Fermi level it is lowest (0.23) at +0.65 eV.", "The remaining notes are on the crystal's structure and ground state.", "Learned potentials relaxed some other structures of this formula and put them higher, and DFT didn't calculate them, so one may still be lower."]}, "run_times": {"this_property": ["Our DFT code, r²SCAN single point with density of states (12 atoms, 270 k-points, 1,683-point k-mesh for the density of states): 25 s on 16 vCPUs (AMD EPYC)."]}}